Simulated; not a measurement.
{"material": "amorphous Co₇₀Si₁₃B₁₂P₅", "nominal_atomic_percent": {"B": 12.0, "Co": 70.0, "P": 5.0, "Si": 13.0}, "how_its_cells_were_made": "The learned potential PET-OMat-S 1.0 cooled 4 melts of about 100 atoms (starting temperature 2300 to 2700 K) at 65 to 74 K/ps, with its pressure corrected to DFT's, to 45% of their starting temperature, and then to 300 K in a few ps. VASP, in r²SCAN at one k-point, with collinear spin from a ferromagnetic start, then relaxed each glass's atoms and volume at 0 K. So fast a quench leaves more disorder than a real glass has, and the composition may really crystallise or unmix.", "cell": "Number 3 of 4. One cell's values scatter about the glass's.", "atoms_in_the_cell": {"B": 12, "Co": 69, "P": 5, "Si": 13}, "structure": {"method": "A learned potential's quench, relaxed in r²SCAN by VASP.", "cubic_cell_side_angstrom": 10.052, "positions_angstrom": {"B": [[6.23, 4.21, 0.4], [7.27, 0.07, 8.75], [10.02, 4.44, 2.45], [1.09, 2.29, 4.11], [8.39, 5.12, 5.25], [9.39, 3.98, 8.28], [9.92, 0.11, 7.56], [7.03, 5.78, 2.76], [0.33, 3.37, 6.92], [8.55, 6.56, 7.71], [2.23, 8.12, 7.66], [5.74, 2.48, 0.08]], "Co": [[4.52, 2.23, 3.7], [4.65, 10.02, 5.27], [2.32, 1.76, 2.38], [9.96, 3.91, 4.56], [8.48, 3.24, 6.33], [4.6, 5.52, 0.25], [6.01, 0.1, 3.12], [5.73, 1.33, 8.47], [4.61, 1.08, 1.17], [4.39, 3.31, 1.33], [0.12, 5.87, 9.0], [0.85, 7.65, 5.4], [7.68, 2.75, 9.21], [9.12, 9.81, 9.45], [7.93, 8.66, 7.45], [2.08, 6.02, 7.17], [7.81, 4.24, 1.65], [5.05, 6.63, 2.55], [2.08, 3.61, 5.86], [0.16, 7.98, 7.7], [6.89, 0.73, 0.52], [5.53, 4.38, 2.95], [2.63, 9.84, 0.97], [9.4, 9.52, 5.72], [3.79, 5.37, 4.53], [8.35, 0.21, 2.71], [9.84, 5.33, 6.65], [8.97, 5.95, 3.41], [2.24, 3.89, 0.78], [6.6, 2.25, 2.37], [8.38, 7.51, 9.43], [3.56, 2.23, 9.18], [1.48, 3.87, 8.48], [2.66, 1.36, 4.91], [8.36, 7.13, 5.69], [4.35, 2.16, 6.52], [3.39, 7.69, 6.02], [7.84, 5.06, 9.21], [7.18, 9.36, 5.04], [5.81, 7.69, 6.49], [0.95, 8.0, 9.95], [8.0, 1.0, 7.1], [9.86, 3.75, 0.3], [6.54, 1.69, 4.98], [1.63, 9.67, 6.54], [3.71, 9.96, 3.04], [7.11, 5.22, 6.84], [1.09, 6.0, 1.68], [3.9, 7.22, 8.47], [6.41, 6.02, 4.67], [5.16, 8.69, 1.5], [3.83, 9.79, 7.69], [5.47, 3.88, 5.29], [5.54, 3.91, 8.58], [4.71, 5.66, 6.68], [9.42, 8.02, 1.7], [3.13, 7.4, 0.99], [0.38, 1.66, 5.97], [7.6, 3.82, 3.95], [1.54, 10.04, 8.88], [2.7, 7.24, 3.47], [7.13, 7.82, 3.08], [1.9, 3.96, 3.22], [6.0, 8.64, 9.12], [9.76, 2.48, 2.53], [6.72, 6.44, 0.86], [9.94, 1.97, 8.42], [0.41, 0.27, 1.32], [0.59, 0.31, 3.78]], "P": [[6.06, 9.85, 6.95], [6.53, 2.83, 7.03], [1.45, 8.42, 2.15], [3.96, 9.0, 9.69], [8.82, 1.67, 0.76]], "Si": [[3.5, 4.06, 7.66], [7.4, 8.73, 1.02], [8.75, 1.71, 4.47], [6.11, 6.4, 8.56], [1.47, 5.62, 4.8], [3.3, 5.35, 2.17], [2.33, 5.87, 9.54], [9.22, 8.3, 3.86], [2.22, 1.72, 7.37], [9.04, 5.94, 0.96], [5.0, 8.01, 4.25], [2.4, 9.13, 4.58], [1.46, 1.92, 0.09]]}}, "density": {"method": "The volume that VASP's r²SCAN gave after the learned potential's quench.", "known_error": "Against 31 measured amorphous metals it was 3% high on average, and its root-mean-square error in a change was 9%.", "g_per_cm3": 7.71}}